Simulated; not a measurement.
{"formula": "Ti4VSiSb2", "space_group": "I4/mcm", "property": "magnetic moments under pressure", "method": {"name": "r²SCAN, from cells of slightly less and more volume with the shape and atoms relaxed, at 0 K", "program": "dft", "known_error": "In our tests of r²SCAN on three strongly magnetic metals, the net moment's fall with pressure was within 12% of the measured one in two of them, but three times too small in YFe₂, and in 29 crystals whose d ln m/d ln V was 1 or more, another meta-GGA found no magnetic order in half, and typically differed by a factor of two in the rest."}, "notes": ["The values leave out spin–orbit coupling."], "caution": "The crystal's structure or ground state is in some doubt; see the notes after the results.", "structure": {"cell": {"a": 10.336, "c": 5.064}, "sites": [["Ti", "16k", 0.0743, 0.2101, 0], ["V", "4b", 0, 0.5, 0.25], ["Si", "4a", 0, 0, 0.25], ["Sb", "8h", 0.1615, 0.6615, 0]], "relaxed_in": "r²SCAN", "starting_structure": "a calculated one, made by putting other elements into a structure from the Materials Project or the Crystallography Open Database and relaxing it with the learned potential PET-OMat"}, "values": {"log_moment_slope_with_log_volume": 3.92, "hydrostatic_bulk_modulus_GPa": 128}, "ground_state": {"method": "r²SCAN", "program": "dft", "energy_above_hull_meV_per_atom": 0, "magnetic_order": "antiferromagnetic"}, "notes_on_the_results": {"notes": ["With 2% less and more volume (steps of 0.02 in ln V), and the shape and atoms relaxed, in the same magnetic order, the pressure changes by +2.68 and −2.44 GPa, which is a bulk modulus of 128 GPa. Each 1% of volume changes a by 0.32% and c by 0.37%.", "The integral of the spin density's size, which is 0.28 μB per atom, changes by −8.14% when squeezed and by +7.55% when stretched, so d ln m/d ln V is 3.92.", "The remaining notes are on the crystal's structure and ground state.", "Only some starts reach its moments, and DFT often gives such a metal moments that the real one lacks, so this one's may not be real."]}, "run_times": {"this_property": ["r²SCAN relaxation in a fixed cell, 6 runs (32 atoms, 180 k-points, spin-polarised): from 91 s (1 step) to 4.2 min (4 steps) on 16 vCPUs (AMD EPYC), summing to 18 min."]}}